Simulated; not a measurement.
{"material": "amorphous SiO₂/largely crystalline HfO₂ with an oxide layer of 50% Ce and 50% Yb, at 3.6×10¹⁴ cations/cm²", "family": "thinner and thicker dipole layers between amorphous silica and largely crystalline hafnia", "design": {"dopant": "Ce", "codopant": "Yb", "share": 50, "cations": 4}, "added_cations_1e14_per_cm2": {"Ce": 1.81, "Yb": 1.81}, "method": "Learned potentials made this structure. NEP89 quenched the two films, and PET-MAD relaxed them, and then, with every mass set to 25 u, melted the middle of the stack at 5000 K, held it at 3200 K for 4.5 ps, cooled it to 1400 K in 9 ps and then to 100 K, and relaxed it. r²SCAN in VASP at 420 eV (PAW, Γ point, dipole correction) then relaxed it for up to 12 steps, towards 0.12 eV/Å. Atoms tagged 0 stayed where the potentials put them, and those tagged 2 moved as one body. A threshold shift is the vacuum step of a blank, which is the same stack with a layer of HfO₂, less this stack's. The learned potential is poor for open 4f shells, so it melted Lu in place of Yb, and only the DFT relaxation tells the two apart. There Yb is trivalent, with its 4f electrons held in the core, so their levels are left out of the gap. Our DFT code has no PAW file of Eu, Gd or Yb with 4f in the core, so VASP calculated these cells. The undoped ones are our DFT code's. The blank's layer has as many cations as this one. What HSE06 adds to the blank is taken from a blank with eight. No cell was tested for whether bonds still join the silica to the hafnia.", "check_against_measurements": "At this dose the method failed its check. With La, Al and Y, mean shifts from the blank were 0.165 V off, where predicting no shift gives 0.166, though the three came out in the measured order. From the stack with no layer, which wasn't the check's zero, they were 0.05 V off. The measured values were interpolated or scaled from other doses, and the other elements and quantities are unchecked at this one. No measured shift was compared for Ce. No measured shift was compared for Yb.", "limits": "There is no silicon channel, gate metal or fixed charge, and the layer was put at the interface by hand. The potentials have no explicit long-range electrostatics. PET-MAD's energies favour large dipoles more than r²SCAN's do, so it probably exaggerates differences between layers. The slab's free faces can set its gap. The melt's height is fixed by an assumed volume for each oxide, which the added thickness mostly repeats.", "note": "This is one small glass. Its step scatters from glass to glass by 0.6 to 1.2 V, depending on the layer, so only the mean of many is a prediction. A state's shares are of its weight inside VASP's PAW spheres, and another division would give other shares.", "zero_of_the_shifts": "The blank only adds HfO₂ to HfO₂, which should shift nothing, yet its vacuum step lies 0.21 ± 0.05 V from that of the stack with no layer, for an unknown cause. So the zero of these shifts is unsure by about that much, and those from the blank were mostly more negative than the measured ones.", "threshold_shift_of_all_cells_V": {"mean": -0.228, "standard_error": 0.074, "cells": 122, "mean_from_the_stack_with_no_layer": -0.015}, "r2SCAN": {"vacuum_step_hafnia_less_silica_eV": -1.799, "slab_gap_eV": 2.021, "highest_filled_state_shares": {"O": 0.93, "Si": 0.0, "Hf": 0.01, "Yb": 0.05, "Ce": 0.01}, "lowest_empty_state_shares": {"O": 0.01, "Si": 0.0, "Hf": 0.0, "Yb": 0.0, "Ce": 0.99}, "threshold_shift_V": -0.053, "largest_force_left_eV_per_angstrom": 0.084, "dopants": {"Ce": {"effective_coordination_number": 4.59, "oxygen_bond_angstrom": 2.181, "share_of_its_oxygens_on_Si": 0.75, "share_of_its_oxygens_on_Hf": 0.12}, "Yb": {"effective_coordination_number": 4.28, "oxygen_bond_angstrom": 2.164, "share_of_its_oxygens_on_Si": 0.71, "share_of_its_oxygens_on_Hf": 0.29}}, "Si_O_Si_bridges": 41, "oxygens_on_one_Si": 14, "O_O_bonds": 0}, "structure_from_the_learned_potentials": {"cell_angstrom": [10.5, 10.5, 28.0], "elements": "O O O O Si O Si O O O O O Si O O Si Si Si O Si Si O O O Si O Si O O Si O O O Si O O O O O Si Si O O Si O O O O O Si Si O O O O O O Si Si O Si O O O Si Si O O Si O O Si O O Hf Hf O O O O O O O O O Hf Hf O Hf O Hf Hf Hf Hf O O Hf O Hf O O O O O O O O Hf Hf O Hf Hf Hf O O O Hf O O O O O O Hf O Hf O O O O O O Hf Hf O O O Hf O O O O Hf Hf O Yb O Yb Ce O O O O Ce O", "tags": "10110000110111101011100100001110110111110001000101110100000011100101001011211212112221121211122221221211121222221122222121121111121221211112221211111111111", "positions_angstrom": [[3.973, 8.324, 10.134], [8.443, 6.073, 7.82], [6.913, 6.169, 11.602], [5.181, 10.257, 11.727], [9.724, 2.888, 8.302], [2.887, 0.908, 8.006], [4.263, 3.494, 6.974], [10.034, 6.24, 5.811], [0.653, 9.2, 10.173], [8.115, 8.812, 15.015], [4.219, 4.968, 6.307], [0.448, 1.252, 11.96], [3.511, 1.802, 9.185], [4.527, 5.834, 10.76], [2.893, 7.924, 14.43], [7.697, 0.242, 5.832], [1.713, 2.266, 11.745], [8.454, 5.959, 6.187], [6.756, 1.888, 10.898], [2.094, 9.134, 13.709], [5.376, 6.236, 12.103], [3.634, 6.554, 8.169], [2.22, 6.694, 6.005], [8.631, 3.375, 11.895], [1.938, 1.7, 6.92], [7.77, 4.581, 5.597], [6.352, 8.117, 6.091], [4.83, 7.526, 5.947], [9.22, 6.248, 10.446], [5.938, 0.544, 10.549], [7.568, 4.229, 9.646], [3.028, 2.708, 6.218], [8.9, 8.788, 8.993], [8.737, 5.299, 9.208], [8.655, 2.882, 7.114], [9.058, 2.049, 9.563], [4.988, 7.775, 12.48], [5.328, 5.394, 13.485], [2.455, 2.054, 10.346], [7.975, 2.882, 10.525], [7.491, 9.409, 8.475], [9.236, 10.458, 5.388], [0.541, 7.594, 7.905], [2.303, 1.562, 14.379], [6.641, 9.567, 5.359], [3.904, 3.24, 8.566], [10.012, 4.357, 8.936], [6.918, 9.95, 9.874], [6.643, 8.289, 7.674], [3.483, 6.757, 9.832], [8.397, 6.66, 11.828], [3.394, 2.218, 15.323], [7.672, 0.173, 7.466], [2.264, 10.456, 14.604], [0.144, 10.117, 7.673], [0.609, 8.67, 5.504], [5.844, 3.1, 6.803], [0.024, 8.908, 8.753], [0.727, 7.261, 6.305], [7.322, 1.73, 5.279], [2.31, 6.588, 15.167], [1.058, 3.71, 12.003], [2.051, 6.45, 10.495], [1.306, 0.767, 5.748], [0.179, 10.134, 6.042], [4.235, 8.928, 11.629], [0.671, 2.4, 7.721], [8.512, 8.227, 12.141], [3.73, 6.478, 6.571], [7.495, 7.1, 5.545], [4.83, 0.981, 9.503], [7.357, 3.101, 6.186], [9.307, 5.994, 12.992], [2.814, 3.209, 18.043], [7.414, 7.194, 22.292], [1.147, 3.889, 18.63], [8.493, 1.463, 15.525], [8.562, 1.944, 22.72], [7.514, 5.409, 15.727], [8.888, 3.695, 20.907], [5.316, 1.979, 18.952], [2.195, 8.52, 18.685], [3.311, 5.44, 22.718], [0.914, 3.691, 20.715], [0.875, 8.943, 22.673], [9.435, 1.846, 17.325], [6.121, 0.028, 18.588], [8.563, 8.942, 22.721], [6.209, 3.898, 18.582], [6.162, 3.696, 20.708], [3.438, 7.043, 18.134], [1.226, 10.4, 18.596], [0.514, 7.226, 18.393], [7.414, 3.694, 22.294], [3.317, 8.947, 22.717], [6.121, 8.945, 22.662], [4.753, 8.946, 21.187], [3.44, 5.515, 15.512], [10.005, 8.944, 21.198], [3.316, 1.944, 22.716], [7.956, 3.298, 17.878], [3.633, 3.694, 20.9], [0.804, 2.151, 14.629], [1.088, 6.109, 14.225], [5.646, 0.408, 16.657], [3.638, 7.194, 20.907], [1.911, 7.164, 16.664], [4.753, 1.946, 21.187], [7.417, 0.193, 22.294], [0.872, 1.945, 22.675], [10.005, 1.945, 21.199], [2.167, 3.692, 22.297], [4.008, 1.954, 17.122], [10.194, 8.91, 19.098], [8.886, 7.197, 20.902], [6.117, 5.445, 22.664], [2.167, 7.194, 22.298], [6.164, 7.192, 20.706], [0.916, 7.197, 20.714], [4.889, 5.618, 19.079], [3.637, 0.197, 20.9], [5.206, 6.936, 16.92], [2.809, 9.335, 12.27], [2.172, 0.194, 22.299], [2.096, 5.743, 18.752], [6.404, 7.298, 18.541], [7.216, 8.893, 17.751], [0.119, 1.972, 19.056], [2.976, 0.504, 17.933], [0.869, 5.448, 22.666], [5.34, 3.77, 16.771], [8.559, 5.447, 22.717], [4.75, 5.444, 21.189], [5.448, 5.368, 15.488], [6.121, 1.947, 22.661], [9.791, 6.861, 16.758], [10.094, 5.448, 19.031], [8.836, 5.107, 17.185], [4.942, 8.767, 19.053], [8.89, 0.194, 20.908], [0.915, 0.193, 20.718], [6.164, 0.193, 20.708], [7.553, 10.256, 16.084], [10.001, 5.447, 21.193], [7.455, 5.631, 18.592], [9.627, 7.458, 14.594], [2.803, 1.904, 12.874], [0.841, 5.717, 12.035], [9.504, 2.375, 13.57], [8.596, 0.62, 12.879], [10.381, 3.726, 16.988], [0.096, 0.243, 17.046], [7.936, 0.682, 18.052], [9.736, 9.92, 11.664], [0.502, 8.801, 13.47]]}, "structure_after_r2SCAN": {"cell_angstrom": [10.5, 10.5, 28.0], "elements": "O O O O Si O Si O O O O O Si O O Si Si Si O Si Si O O O Si O Si O O Si O O O Si O O O O O Si Si O O Si O O O O O Si Si O O O O O O Si Si O Si O O O Si Si O O Si O O Si O O Hf Hf O O O O O O O O O Hf Hf O Hf O Hf Hf Hf Hf O O Hf O Hf O O O O O O O O Hf Hf O Hf Hf Hf O O O Hf O O O O O O Hf O Hf O O O O O O Hf Hf O O O Hf O O O O Hf Hf O Yb O Yb Ce O O O O Ce O", "tags": "10110000110111101011100100001110110111110001000101110100000011100101001011211212112221121211122221221211121222221122222121121111121221211112221211111111111", "positions_angstrom": [[4.084, 8.306, 10.144], [8.443, 6.073, 7.82], [6.937, 6.264, 11.54], [5.303, 10.174, 11.814], [9.724, 2.888, 8.302], [2.887, 0.908, 8.006], [4.263, 3.494, 6.974], [10.034, 6.24, 5.811], [0.635, 9.224, 10.182], [8.256, 9.019, 14.962], [4.219, 4.968, 6.307], [0.478, 1.339, 12.017], [3.442, 1.83, 9.205], [4.555, 5.801, 10.74], [2.892, 8.142, 14.437], [7.697, 0.242, 5.832], [1.685, 2.4, 11.704], [8.454, 5.959, 6.187], [6.752, 1.888, 10.868], [2.091, 9.289, 13.626], [5.412, 6.203, 12.074], [3.634, 6.554, 8.169], [2.22, 6.694, 6.005], [8.565, 3.459, 11.883], [1.938, 1.7, 6.92], [7.77, 4.581, 5.597], [6.352, 8.117, 6.091], [4.83, 7.526, 5.947], [9.241, 6.277, 10.417], [5.914, 0.539, 10.599], [7.558, 4.239, 9.612], [3.028, 2.708, 6.218], [8.898, 8.814, 9.016], [8.742, 5.306, 9.198], [8.655, 2.882, 7.114], [9.063, 2.063, 9.584], [4.919, 7.693, 12.537], [5.473, 5.323, 13.435], [2.286, 2.172, 10.248], [7.953, 2.905, 10.512], [7.491, 9.409, 8.475], [9.236, 10.458, 5.388], [0.541, 7.594, 7.905], [2.384, 1.756, 14.294], [6.641, 9.567, 5.359], [3.904, 3.24, 8.566], [10.012, 4.357, 8.936], [6.852, 9.973, 9.829], [6.643, 8.289, 7.674], [3.539, 6.766, 9.816], [8.427, 6.721, 11.79], [3.545, 2.292, 15.237], [7.672, 0.173, 7.466], [2.243, 10.653, 14.453], [0.144, 10.117, 7.673], [0.609, 8.67, 5.504], [5.844, 3.1, 6.803], [0.024, 8.908, 8.753], [0.727, 7.261, 6.305], [7.322, 1.73, 5.279], [2.396, 6.745, 15.104], [0.985, 3.823, 11.982], [2.098, 6.509, 10.474], [1.306, 0.767, 5.748], [0.179, 10.134, 6.042], [4.284, 8.902, 11.653], [0.671, 2.4, 7.721], [8.554, 8.284, 12.116], [3.73, 6.478, 6.571], [7.495, 7.1, 5.545], [4.67, 0.987, 9.727], [7.357, 3.101, 6.186], [9.337, 6.063, 12.964], [2.911, 3.389, 17.906], [7.594, 7.404, 22.196], [1.276, 4.084, 18.543], [8.659, 1.65, 15.473], [8.742, 2.155, 22.624], [7.657, 5.617, 15.664], [9.068, 3.906, 20.811], [5.462, 2.194, 18.876], [2.361, 8.699, 18.552], [3.492, 5.651, 22.621], [1.094, 3.902, 20.618], [1.055, 9.154, 22.576], [9.592, 2.023, 17.267], [6.251, 0.228, 18.497], [8.743, 9.153, 22.624], [6.367, 4.095, 18.509], [6.343, 3.907, 20.611], [3.576, 7.191, 18.064], [1.433, 10.586, 18.523], [0.662, 7.413, 18.311], [7.594, 3.905, 22.197], [3.498, 9.158, 22.62], [6.302, 9.156, 22.565], [4.934, 9.157, 21.091], [3.594, 5.719, 15.37], [10.186, 9.155, 21.102], [3.497, 2.155, 22.62], [8.093, 3.487, 17.812], [3.813, 3.905, 20.803], [0.927, 2.426, 14.586], [1.162, 6.249, 14.181], [5.777, 0.654, 16.587], [3.818, 7.405, 20.811], [2.015, 7.24, 16.628], [4.933, 2.157, 21.09], [7.597, 0.403, 22.197], [1.053, 2.156, 22.579], [10.185, 2.156, 21.103], [2.347, 3.903, 22.201], [4.158, 2.15, 17.041], [10.386, 9.115, 19.011], [9.066, 7.408, 20.806], [6.297, 5.656, 22.568], [2.347, 7.405, 22.201], [6.344, 7.403, 20.609], [1.096, 7.408, 20.617], [5.05, 5.823, 18.999], [3.817, 0.408, 20.804], [5.333, 7.092, 16.835], [2.846, 9.397, 12.199], [2.352, 0.404, 22.202], [2.243, 5.918, 18.714], [6.532, 7.497, 18.43], [7.298, 9.099, 17.613], [0.246, 2.193, 18.996], [3.196, 0.696, 17.921], [1.05, 5.659, 22.569], [5.478, 3.954, 16.708], [8.74, 5.658, 22.62], [4.931, 5.654, 21.093], [5.586, 5.507, 15.422], [6.301, 2.158, 22.564], [9.9, 7.047, 16.707], [10.241, 5.644, 18.946], [8.974, 5.291, 17.133], [5.12, 8.967, 18.98], [9.07, 0.405, 20.811], [1.096, 0.404, 20.621], [6.345, 0.404, 20.611], [7.649, 10.474, 15.983], [10.181, 5.658, 21.096], [7.59, 5.838, 18.507], [9.651, 7.565, 14.536], [2.859, 2.114, 12.774], [0.866, 5.846, 12.004], [9.589, 2.53, 13.514], [8.614, 0.755, 12.853], [10.501, 3.913, 16.923], [0.331, 0.491, 16.988], [8.081, 0.844, 17.935], [9.704, 10.037, 11.617], [0.512, 8.914, 13.391]]}, "run_times": ["melt and quench of 2 cells with the learned potential PET-MAD, 64 runs (155 atoms): 1,972 to 4,486 s each on 4 vCPUs (AMD EPYC, Intel Xeon).", "r²SCAN relaxation in VASP, 128 runs (155 atoms): 1,279 to 12,850 s each on 16 vCPUs (AMD EPYC, Intel Xeon).", "HSE06 single point in VASP, 4 runs (155 atoms): 1,274 to 2,523 s each on 16 vCPUs (AMD EPYC, Intel Xeon)."]}